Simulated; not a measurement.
{"layers_of": "acac", "formula": "C5H7O2", "series": "Only the coverage changes.", "abbreviations": {"acac": "acetylacetonate, C5H7O2"}, "face": "NiSi(010)", "about": "Part of a network of reactions for the thermal atomic layer deposition of NiSi on itself. The slab was cut from the crystal at rev-vdW-DF2's lattice (a = 5.156, b = 3.364, c = 5.600 Å), and is 6.7 Å thick, with its lowest 40% of atoms held and Ni and Si outermost. In rev-vdW-DF2 its surface energy is 16% above that of the lowest face that was tried, (111), at chemical potentials midway between those of the film's equilibria with its two neighbouring solids. In rev-vdW-DF2's tests of this slab with Cl, CO and an adatom, a finer k-mesh than the energies' moved an energy of adsorption by up to 0.01 eV (0.9%), a wider cell (where the site was the same) by 0.05 eV (3.9%), and more held layers by 0.03 eV (2.3%), where the percentages are of those energies' mean size. Large adsorbates in the wide cell also shift the top atoms sideways, by up to 0.5 Å, which those tests don't cover. ", "method": "Plane-wave PAW DFT in our DFT code. rev-vdW-DF2 made the structures and vibrations, from starts that learned potentials proposed, and r²SCAN+rVV10, optB88-vdW and RPBE are single points on those structures. optB88-vdW is close kin to rev-vdW-DF2, so their agreement shows little. RPBE has no dispersion, so it binds large fragments too weakly, to the slab and to each other. A star marks what is adsorbed. Energies are electronic, with no zero-point energy unless they say so. PET-MAD ran with D3 dispersion. The slab is Ni40Si40, with its lowest 32 atoms held, in a cell of 1.16 nm² by 27.5 Å, with a dipole correction. Its k-mesh is 2×2 shifted for structures and 3×3 shifted for energies, which are extrapolated from a Gaussian smearing of 0.2 eV. Each energy had a search for lower electronic states. rev-vdW-DF2's also tested for a magnet, and the other methods have spin only where it found one. Each layer is the lowest that was found with every copy whole and touching the slab, and with no atom of the slab over about 1.8 Å from its site. It has to repeat with the cell, so an order that doesn't fit is missed. Copies may not come within bonding distance, of about 1.25 single bonds, except by metal, Si or B atoms, or as bare P. Nothing here tests a layer against breaking up, or against a compound of the film. The cell holds only a few copies, and some counts can't pack evenly in it. So where the binding jumps, and by how much, depends on the cell as well as on the ligand. ", "known_errors": ["Against 9 binding energies of H, O and small molecules on Ru, Rh and Ir, derived from measurements, the mean absolute error was 0.33 eV (29% of the mean size) in rev-vdW-DF2, 0.49 (43%) in r²SCAN+rVV10, 0.33 (29%) in optB88-vdW and 0.29 (25%) in RPBE. In rev-vdW-DF2, all of them were too strong. RPBE's error is mostly that of NH₃ and two alkanes, which it binds too weakly or not at all. In rev-vdW-DF2, 7 differences between them of over 0.2 eV (0.61 on average) were 25% off, and 100% had the right sign. So rev-vdW-DF2 missed our pass mark (0.2 eV and 25%, with differences under 50% off and 85% right in sign). Trends between faces are barely tested. No measured case had a halogen, a precursor or a large ligand, or was on Mo or a compound.", "Against the 7 densest layers seen in vacuum on Ru and Rh, the mean absolute error was 0.10 of a layer (17% of the mean size) in rev-vdW-DF2, 0.14 (23%) in r²SCAN+rVV10, 0.10 (17%) in optB88-vdW and 0.08 (14%) in RPBE. Ours end where one more molecule binds by under 30 kT, partly at assumed temperatures, and Cl's and Br's were 56% and 31% too dense in rev-vdW-DF2, though slow sticking may limit the measured ones. Against 2 measured falls of binding with coverage on Ru, the mean absolute error was 0.18 eV (41% of the mean size) in rev-vdW-DF2, 0.15 (34%) in r²SCAN+rVV10, 0.18 (40%) in optB88-vdW and 0.07 (16%) in RPBE. So rev-vdW-DF2 met our pass mark (20% in the layers, and 0.2 eV and 50% in the falls). No measured case was of a large ligand, or on Mo or a compound.", "For 42 random fragments and faces, a search twice as long from another seed differed by 0.010 eV a copy on average over 216 counts (4% of their mean change with coverage), and 0.24 at worst, where no atom of the slab had moved by over 0.8 Å. Where one had, it was 0.037 eV a copy on average over 69 counts (11% of their mean change with coverage), and 0.23 at worst.", "In 54 random cases with no spin in the narrower cells, VASP's r²SCAN+rVV10 gave the changes in a copy's mean energy with coverage within 0.011 eV of this program's on average (2.4% of their mean size), and 0.05 eV at worst."], "search": "At each count the learned potential PET-MAD began 48 to 96 relaxations, of ordered and random arrangements and of changes to the lowest. Another learned potential also ranked the lowest, with short anneals. DFT relaxed up to 4 of each count, and a lower one may exist.", "reaction": "5 CH4(g) + 2 H2O(g) → acac* + 8.5 H2(g)", "how_to_read": "A further copy's energy is the mean for those added since the row before. Structures have z from the clean slab's highest atom, and leave out H. Distances between copies leave out H.", "clean_face_in_rev-vdW-DF2": {"sides_Å": [[11.2, 0.0], [-5.6, 10.31]], "repeats_of_its_smallest_cell": 4, "work_function_eV": 5.01, "highest_atoms_Å": "Si 0.46 4.22 -1.63; Si 6.07 4.22 -1.63; Si 0.46 9.38 -1.63; Si 6.07 9.37 -1.63; Si 2.33 1.64 -1.63; Si 7.93 1.64 -1.63; Si 2.33 6.80 -1.62; Si -3.27 6.80 -1.63; Ni 4.52 2.54 -1.64; Ni -1.08 2.54 -1.64; Ni 4.52 7.70 -1.64; Ni -1.08 7.70 -1.64; Ni 3.88 5.13 -1.64; Ni -1.72 5.12 -1.64; Ni 3.88 10.28 -1.64; Ni -1.72 10.28 -1.65; Si 5.20 0.91 -0.01; Si -0.39 0.91 -0.01; Si 5.21 6.07 -0.01; Si -0.39 6.07 -0.01; Si 3.19 3.49 0.00; Si 8.79 3.49 0.00; Si 3.19 8.65 0.00; Si -2.41 8.65 0.00; Ni 1.06 2.65 -0.09; Ni 6.66 2.65 -0.09; Ni 1.06 7.81 -0.09; Ni 6.66 7.81 -0.09; Ni 1.74 0.07 -0.09; Ni 7.34 0.07 -0.09; Ni 1.74 5.23 -0.09; Ni 7.34 5.23 -0.09"}, "layers": [{"copies": 1, "per_nm²": 0.9, "each_further_copy_eV": {"rev-vdW-DF2": 2.53, "r²SCAN+rVV10": 2.72, "optB88-vdW": 2.39, "RPBE": 4.92, "range": "2.53 eV, 81% of their mean size (0.33 eV without RPBE)", "signs": "agree"}, "in_rev-vdW-DF2": {"copies_by_their_bonds": {"C to 1 Ni; C to 1 Ni and 1 Si; C to 1 Si; O to 1 Si (×2)": 1}, "bonds_to_the_slab_Å": {"C–Ni": "2.18 to 2.21", "C–Si": "1.99 to 2.35", "O–Si": "1.68 to 1.71"}, "mean_bader_charge_e": -2.19, "work_function_eV": 4.51, "largest_move_of_a_slab_atom_Å": 0.24, "structure_Å": "C -2.20 9.10 2.89; C -1.32 9.23 1.65; O -1.05 10.64 1.45; C -0.01 8.52 1.88; C 0.15 7.14 2.00; C 1.14 6.48 2.91; O -0.91 6.30 1.58"}}, {"copies": 2, "per_nm²": 1.7, "each_further_copy_eV": {"rev-vdW-DF2": 2.76, "r²SCAN+rVV10": 2.99, "optB88-vdW": 2.58, "RPBE": 5.36, "range": "2.78 eV, 81% of their mean size (0.41 eV without RPBE)", "signs": "agree"}, "mean_of_all_copies_eV": {"rev-vdW-DF2": 2.65, "r²SCAN+rVV10": 2.86, "optB88-vdW": 2.49, "RPBE": 5.14}, "in_rev-vdW-DF2": {"copies_by_their_bonds": {"C to 1 Ni; C to 1 Si; O to 1 Si (×2)": 1, "C to 1 Ni; C to 1 Ni and 1 Si; C to 1 Si; O to 1 Si (×2)": 1}, "bonds_to_the_slab_Å": {"C–Ni": "2.18 to 2.25", "C–Si": "1.99 to 2.35", "O–Si": "1.69 to 1.73"}, "to_the_nearest_other_copy_Å": "3.54", "mean_bader_charge_e": -2.17, "work_function_eV": 4.12, "largest_move_of_a_slab_atom_Å": 0.21, "structure_Å": "C -2.40 2.84 2.89; C -1.54 2.67 1.65; O -1.44 1.24 1.37; C -0.13 3.17 1.89; C 0.19 4.51 1.99; C 1.34 5.04 2.78; O -0.70 5.45 1.54; C 4.96 1.35 2.89; C 4.10 1.49 1.64; O 3.85 2.92 1.46; C 2.78 0.80 1.86; C 2.61 -0.58 1.99; C 1.59 -1.21 2.89; O 3.66 -1.44 1.60"}}, {"copies": 3, "per_nm²": 2.6, "each_further_copy_eV": {"rev-vdW-DF2": 4.54, "r²SCAN+rVV10": 4.97, "optB88-vdW": 4.22, "RPBE": 7.17, "range": "2.95 eV, 56% of their mean size (0.75 eV without RPBE)", "signs": "agree"}, "mean_of_all_copies_eV": {"rev-vdW-DF2": 3.28, "r²SCAN+rVV10": 3.56, "optB88-vdW": 3.07, "RPBE": 5.82}, "in_rev-vdW-DF2": {"copies_by_their_bonds": {"C to 1 Ni; C to 1 Si; O to 1 Si (×2)": 1, "C to 1 Ni; C to 1 Ni and 1 Si; C to 1 Si; O to 1 Si (×2)": 1, "C to 1 Si; O to 1 Ni; O to 1 Si": 1}, "bonds_to_the_slab_Å": {"C–Ni": "2.18 to 2.22", "C–Si": "1.98 to 2.35", "O–Ni": "1.90", "O–Si": "1.69 to 1.73"}, "to_the_nearest_other_copy_Å": "2.93 to 2.99", "mean_bader_charge_e": -2.02, "work_function_eV": 4.0, "largest_move_of_a_slab_atom_Å": 0.22, "structure_Å": "C -2.43 2.86 2.83; C -1.57 2.66 1.59; O -1.48 1.24 1.32; C -0.15 3.12 1.84; C 0.19 4.45 2.02; C 1.29 4.87 2.93; O -0.65 5.42 1.57; C 4.93 1.40 2.89; C 4.10 1.52 1.62; O 3.85 2.93 1.42; C 2.78 0.82 1.84; C 2.64 -0.56 1.99; C 1.64 -1.20 2.89; O 3.70 -1.41 1.60; C 5.63 5.81 3.45; C 4.66 6.50 2.55; O 4.38 5.81 1.40; C 4.04 7.68 2.80; C 2.98 8.33 1.97; C 2.41 9.53 2.73; O 1.93 7.47 1.60"}}, {"copies": 4, "per_nm²": 3.5, "each_further_copy_eV": {"rev-vdW-DF2": 5.73, "r²SCAN+rVV10": 6.35, "optB88-vdW": 5.36, "RPBE": 7.87, "range": "2.51 eV, 40% of their mean size (0.99 eV without RPBE)", "signs": "agree"}, "mean_of_all_copies_eV": {"rev-vdW-DF2": 3.89, "r²SCAN+rVV10": 4.26, "optB88-vdW": 3.64, "RPBE": 6.33}, "in_rev-vdW-DF2": {"copies_by_their_bonds": {"C to 1 Ni (×2); C to 1 Ni and 1 Si; O to 1 Si (×2)": 1, "O to 1 Si (×2)": 1, "O to 1 Si": 1, "C to 1 Ni; C to 1 Si; O to 1 Ni; O to 1 Si": 1}, "bonds_to_the_slab_Å": {"C–Ni": "2.07 to 2.26", "C–Si": "2.02 to 2.34", "O–Ni": "2.04", "O–Si": "1.69 to 1.74"}, "to_the_nearest_other_copy_Å": "2.77 to 3.16", "mean_bader_charge_e": -1.36, "work_function_eV": 3.21, "largest_move_of_a_slab_atom_Å": 0.33, "structure_Å": "C 5.25 1.51 2.69; C 5.22 2.72 1.78; O 3.95 3.05 1.41; C 6.27 3.65 1.89; C 6.23 5.10 1.69; C 6.96 5.89 2.74; O 4.93 5.63 1.48; C 3.82 12.21 3.76; C 3.97 11.01 2.88; O 4.45 11.19 1.67; C 3.66 9.77 3.43; C 3.68 8.50 2.86; C 3.51 7.30 3.72; O 3.82 8.28 1.58; C 0.35 8.80 5.55; C -0.22 8.73 4.14; O 0.54 8.50 3.19; C -1.64 9.01 4.02; C -2.37 9.08 2.86; C -3.75 9.67 2.86; O -1.85 8.68 1.70; C 2.22 3.70 3.68; C 1.66 4.26 2.39; O 2.21 5.28 1.90; C 0.47 3.69 1.81; C -0.66 4.75 1.64; C -0.77 5.61 2.90; O -1.87 4.00 1.51"}}, {"copies": 5, "per_nm²": 4.3, "each_further_copy_eV": {"rev-vdW-DF2": 5.85, "r²SCAN+rVV10": 6.4, "optB88-vdW": 5.48, "RPBE": 8.02, "range": "2.54 eV, 39% of their mean size (0.92 eV without RPBE)", "signs": "agree"}, "mean_of_all_copies_eV": {"rev-vdW-DF2": 4.28, "r²SCAN+rVV10": 4.69, "optB88-vdW": 4.01, "RPBE": 6.67}, "in_rev-vdW-DF2": {"copies_by_their_bonds": {"O to 1 Si": 3, "C to 1 Si; O to 1 Si (×2)": 1, "C to 1 Ni and 1 Si; C to 1 Si; O to 1 Ni; O to 1 Si": 1}, "bonds_to_the_slab_Å": {"C–Ni": "2.13", "C–Si": "1.88 to 2.42", "O–Ni": "2.02", "O–Si": "1.68 to 1.72"}, "to_the_nearest_other_copy_Å": "2.83 to 2.97", "mean_bader_charge_e": -1.22, "work_function_eV": 4.23, "largest_move_of_a_slab_atom_Å": 0.24, "structure_Å": "C 5.42 5.99 3.58; C 4.13 6.00 2.81; O 4.22 6.03 1.46; C 2.85 5.97 3.30; C 2.36 5.87 4.66; C 3.31 5.84 5.85; O 1.14 5.81 4.86; C -2.00 6.65 3.47; C -1.11 7.05 2.35; O -0.58 5.99 1.68; C -0.74 8.31 1.93; C -1.59 9.50 1.74; C -2.62 9.84 2.79; O -0.83 10.67 1.45; C 8.99 3.19 6.38; C 8.73 3.42 4.90; O 7.60 3.76 4.52; C 9.89 3.25 4.06; C 10.07 3.35 2.70; C 11.46 3.26 2.20; O 9.07 3.54 1.82; C 2.32 10.92 2.72; C 3.13 10.38 1.56; O 4.30 11.17 1.37; C 3.60 8.92 1.76; C 4.95 8.85 2.42; C 5.07 9.36 3.83; O 5.97 8.46 1.85; C 5.77 3.25 2.18; C 4.40 2.96 2.65; O 3.40 3.06 1.76; C 4.23 2.62 3.97; C 3.04 2.26 4.73; C 3.28 1.99 6.21; O 1.91 2.11 4.26"}}, {"copies": 6, "per_nm²": 5.2, "each_further_copy_eV": {"rev-vdW-DF2": 10.33, "r²SCAN+rVV10": 10.99, "optB88-vdW": 10.34, "RPBE": 14.82, "range": "4.49 eV, 39% of their mean size (0.66 eV without RPBE)", "signs": "agree"}, "mean_of_all_copies_eV": {"rev-vdW-DF2": 5.29, "r²SCAN+rVV10": 5.74, "optB88-vdW": 5.06, "RPBE": 8.03}, "in_rev-vdW-DF2": {"copies_by_their_bonds": {"C to 1 Ni; O to 1 Ni; O to 1 Si": 2, "O to 1 Si": 2, "C to 1 Ni; H to 1 Ni; O to 1 Si (×2)": 1, "C to 1 Ni; C to 2 Ni; H to 1 Ni; O to 1 Si (×2)": 1}, "bonds_to_the_slab_Å": {"C–Ni": "2.04 to 2.19", "H–Ni": "1.64 to 1.65", "O–Ni": "2.01 to 2.02", "O–Si": "1.70 to 1.84"}, "to_the_nearest_other_copy_Å": "2.51 to 2.79", "mean_bader_charge_e": -1.02, "work_function_eV": 3.5, "largest_move_of_a_slab_atom_Å": 0.46, "structure_Å": "C 0.58 5.48 3.54; C 0.43 6.30 2.33; O -0.62 5.98 1.58; C 1.27 7.29 1.81; C 2.48 7.74 2.42; C 2.69 7.86 3.89; O 3.41 8.23 1.65; C -4.69 5.18 3.22; C -4.92 5.89 1.94; O -6.24 5.92 1.51; C -4.13 6.99 1.48; C -2.97 7.50 2.15; C -2.78 7.44 3.61; O -2.13 8.23 1.47; C 0.02 -1.24 3.36; C 0.36 -0.42 2.17; O -0.64 -0.07 1.38; C 1.65 0.24 2.00; C 1.38 1.56 2.66; C 1.18 1.58 4.16; O 1.09 2.61 2.04; C 5.23 -0.95 3.46; C 5.65 -0.20 2.25; O 4.71 0.34 1.48; C 7.03 0.16 1.99; C 6.87 1.46 2.71; C 7.04 1.45 4.22; O 6.47 2.50 2.12; C -1.68 1.85 2.61; C -1.92 3.20 3.14; O -2.13 4.07 2.17; C -1.83 3.34 4.52; C -1.94 4.33 5.57; C -2.14 3.74 6.96; O -1.86 5.57 5.46; C 3.96 2.16 3.74; C 3.68 3.46 3.07; O 3.75 3.40 1.74; C 3.58 4.63 3.76; C 3.82 4.85 5.18; C 3.61 3.83 6.28; O 4.24 5.97 5.55"}}], "denser_layers": "The search stopped once further copies bound over 3.5 eV more weakly than a lone one on PET-MAD. Beyond 5 in the cell further copies bind over 3.5 eV more weakly than a lone one in rev-vdW-DF2, so those rows are forced packings. A real layer may saturate well before that.", "lower_structures": ["In rev-vdW-DF2, with 6 in the cell, a start in which a copy rose out of contact with the slab ended 4.23 eV a cell lower, so that layer is at best metastable."], "whether_the_methods_agree_on_further_copies": {"margin_eV": 0.05, "on_each_member's_sign": {"agree": 6, "disagree": 0}, "on_each_pair's_order": {"agree": 15, "disagree": 0}}, "run_times": ["a search for a fragment's layers with the learned potential PET-MAD (164 atoms): 3,025 s on 16 vCPUs (AMD EPYC).", "anneals by molecular dynamics, and relaxations with a learned potential, and not DFT, 6 runs (94 to 164 atoms): 114 to 149 s each on one shared H100.", "relaxations with a learned potential, and not DFT, 6 runs (94 to 164 atoms): 2 to 5 s each on one shared H100.", "rev-vdW-DF2 relaxation of a slab in our DFT code, 21 runs (80 to 164 atoms): 40 to 1,979 s each on 16 vCPUs (AMD EPYC, Intel Xeon).", "rev-vdW-DF2 single point on a slab in our DFT code, with a search for lower electronic states, 8 runs (80 to 164 atoms): 29 to 703 s each on 16 vCPUs (AMD EPYC, Intel Xeon).", "r²SCAN+rVV10 single point on a slab in our DFT code, with a search for lower electronic states, 7 runs (80 to 164 atoms): 173 to 617 s each on 16 vCPUs (AMD EPYC, Intel Xeon).", "optB88-vdW single point on a slab in our DFT code, with a search for lower electronic states, 7 runs (80 to 164 atoms): 77 to 213 s each on 16 vCPUs (AMD EPYC, Intel Xeon).", "RPBE single point on a slab in our DFT code, with a search for lower electronic states, 7 runs (80 to 164 atoms): 40 to 169 s each on 16 vCPUs (AMD EPYC, Intel Xeon)."]}